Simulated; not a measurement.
{"formula": "La6NiSn2", "space_group": "P-62m", "property": "magnetic ground state among collinear orders", "method": {"name": "r²SCAN", "program": "dft", "known_error": "On metals with no moment on V to Ni or in an f shell in our tests, it told rightly whether a magnet has a net moment or is an antiferromagnet in 4 of 7, gave moments to 7 of 18 that have no magnetic order, and made weak magnets' moments several times too large. Its competing phases and elements may have used any of our builds. Put on one zero, their energies agreed within 0.13 meV per atom in nine of ten, but about one magnetic run in fifty ended in another state."}, "notes": ["The moments are spins alone, and a site's is that within a sphere whose radius is about 0.4 of its atom's shortest bond.", "A label such as La1 counts that element's sites, in the structure's order.", "The values with spin–orbit coupling rest on a further run, with no atom moved and the spins started along c. All the others leave it out.", "The polarisation is averaged over about 0.1 eV.", "Moments that are too large can reverse the polarisation's sign, as they do in iron.", "In our tests r²SCAN made most magnetic metals' net moments too large, a few by over half. A weak moment can be several times too large, and even a large one may not be real."], "caution": "Some of these results are doubtful; see the notes after them.", "structure": {"cell": {"a": 8.527, "c": 4.475}, "sites": [["La", "3f", 0.4243, 0, 0], ["La", "3g", 0.7757, 0, 0.5], ["Ni", "1a", 0, 0, 0], ["Sn", "2d", "1/3", "2/3", 0.5]], "relaxed_in": "r²SCAN", "starting_structure": "a calculated one from the Alexandria database"}, "values": {"magnetic_order": "ferromagnetic", "kind_of_order_is_decided_in_this_method": false, "net_moment_μB_per_formula_unit": 1.97, "magnetisation_T": 0.081, "site_moments_μB": {"La1": 0.21, "La2": 0.06, "Ni": 0.12, "Sn": -0.05}, "spin_polarisation_at_fermi_level_percent": 82, "with_spin_orbit": {"sizes_of_spin_moments_μB": {"La": {"from": 0.06, "to": 0.21}}, "net_spin_moment_μB_per_formula_unit": 2.03}, "without_it_on_the_same_k_points": {"sizes_of_spin_moments_μB": {"La": {"from": 0.06, "to": 0.21}}, "net_spin_moment_μB_per_formula_unit": 2.02}, "list_of_orders": [{"order": "parallel spins", "energy_meV_per_magnetic_atom": 0}, {"order": "parallel spins (0.2 μB on only 2/3 of the La)", "energy_meV_per_magnetic_atom": 0.9}, {"order": "no moments", "energy_meV_per_magnetic_atom": 14.3}]}, "ground_state": {"method": "r²SCAN", "program": "dft", "energy_above_hull_meV_per_atom": 27}, "notes_on_the_results": {"notes": ["By their coarse meshes of k-points, the list's energies can be several meV off.", "The magnetic order is undecided, since the lowest states are too close to rank with confidence. One of them has a net moment of 1.3 μB per formula unit, and the values are for another. DFT often gives a metal weak moments that the real one lacks, so this one's may not be real.", "No state is clearly lower than this one, of those found from eight collinear starts. The list's distances and energies, per magnetic atom, are from rougher runs with fewer k-points, on the structure relaxed from parallel spins. With the two compared states relaxed and with the full k-points, the best other state lies 8.1 meV per magnetic atom higher. One rougher run, whose opposed spins are slight within the atomic spheres, ended 3.4 meV per magnetic atom above parallel spins, and isn't counted among the other states. So parallel spins may lead by less or not at all. The atoms that count as magnetic here are half of the La and all of the Ni."]}}